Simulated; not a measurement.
{"formula": "Na2S5", "space_group": "Pnma", "property": "orbital make-up of the electronic states", "method": {"name": "r²SCAN, with Löwdin's projections of the states", "program": "our DFT code", "known_error": "In our tests on 61 crystals, our DFT code and VASP agreed within 0.05 eV on a centre and 1 point on a share nine times in ten, but another choice of orbitals often changes a share by 10 to 60% of itself, and typically moves a centre by 0.1 eV, or by 0.3 for an early metal's d and 0.7 for a metal's p."}, "notes": ["Our DFT code projects the states on free atoms' orbitals, made orthogonal by Löwdin's method, and our own script averages over energy, so counts and shares are approximate.", "A shell's centre is the mean energy of the middle 80% of its filled states, over all its element's atoms, and its marks are the means around their 10% and 90% points. Its count includes its share of the bonds, so a formally empty shell has one too.", "Energies are from the valence-band top, and states are counted down to −17 eV. A shell may have gaps between its marks, so its centre is a mean and needn't be a level. Weight in a distant band can pull a mark far out, and the centre too.", "The shares of the highest filled and the lowest empty state are means over any states that are degenerate with them. Those within 0.3 eV can differ, since a flatter band nearby can outweigh that state.", "The rest of the states lies in shells that aren't named, such as most elements' outer s, or in no orbital, as between the atoms. Most metals' empty p shells aren't projected on, so their neighbours' counts and shares take in part of that weight.", "The remaining notes are on the crystal's structure and ground state.", "The gap in r²SCAN is typically 20 to 30% too narrow, by our tests."], "values": {"filled_shells": {"S 3p": {"electrons_per_atom": 4.3, "centre_eV": -3.26, "lower_mark_eV": -7.8, "upper_mark_eV": -0.5}}, "shares_within_0.3_eV_of_the_valence_band_top_percent": {"S 3p": 97, "the rest": 3}, "shares_within_0.3_eV_of_the_conduction_band_bottom_percent": {"S 3p": 74, "the rest": 26}, "shares_of_the_highest_filled_state_percent": {"S 3p": 98, "the rest": 2}, "shares_of_the_lowest_empty_state_percent": {"S 3p": 73, "the rest": 27}}, "structure": {"cell": {"a": 7.689, "b": 14.558, "c": 5.806}, "sites": [["Na", "4a", 0, 0, 0], ["Na", "4c", 0.0542, 0.25, 0.2085], ["S", "4c", 0.3591, 0.25, 0.7252], ["S", "8d", 0.0424, 0.6342, 0.3877], ["S", "8d", 0.2031, 0.6027, 0.6617]], "relaxed_in": "r²SCAN", "starting_structure": "a measured one from the Crystallography Open Database"}, "ground_state": {"method": "r²SCAN", "program": "our DFT code", "energy_above_hull_meV_per_atom": 0, "magnetic_order": "none"}, "run_times": {"this_property": ["Our DFT code, r²SCAN single point with density of states (28 atoms, 60 k-points, 320-point k-mesh for the density of states): 55 s on 16 vCPUs (AMD EPYC)."]}}